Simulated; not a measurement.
{"property": "how strain changes a hop's barrier", "host": "zircon-type HfSiO4", "formula": "HfSiO4", "defect": "an interstitial P", "symbol": "P_i", "method": "Plane-wave PAW DFT, in a supercell of 180 sites with one k-point away from Γ, Gaussian smearing of 0.01 eV and no symmetry, at 0 K and without vibrations, dispersion or spin–orbit coupling. The starts are the lowest form and the highest saddle of the lowest path for long-range travel that a search with elastic bands had found in r²SCAN, without strain and with an older build. r²SCAN relaxed the atoms to 0.005 eV/Å without strain, and to 0.01 at each strain of the series. The saddle, to twice those forces, came from a minimum-mode search that tested its curvature and order once but not its ends, and was mostly followed by relaxations across that mode and our own Newton steps along it. HSE06 and PBEsol each moved the atoms again, without strain. Each method has its own lattice and elastic constants, and its cutoff's middle is 570 eV in r²SCAN, 510 eV in HSE06 and 510 eV in PBEsol. Each relaxed cell was searched for lower electronic states. A strained one starts from the unstrained structure and magnetic order, so another form may come lower under strain. Dipoles come from the stress less the perfect supercell's, averaged over the defect's own symmetry. Charged formation energies have Kumagai and Oba's correction, with r²SCAN's static permittivity and its slope in the strain. Their dipoles take the band edge's own slope, in place of the program's estimated offset. A barrier is a plain difference of energies.", "known_error": "This kind missed its check against measurements. The main methods missed five measured migration volumes, all small, by 93% of their mean size on average. Only one was in a host with a gap, germanium, where r²SCAN has the right sign but over twice the size. No saddle's anisotropy was checked. A migration volume can depend on the supercell's size, mostly in oxides and Ge. In r²SCAN a larger supercell changed 13 of 77 migration volumes by over 10% and 0.5 Å³, with a median of 19% among those. Ten of them were among the 32 in oxides, and two among the five in Ge.", "definitions": "Strain and stress are positive in tension. The conventional cell's a lies along x and its b in the plane of x and y, and tensors are listed as xx, yy, zz, yz, xz and xy. The elastic dipole is minus the formation energy's slope in the strain, with the atoms' chemical potentials fixed. The relaxation volume is that energy's slope in the pressure, where 1 Å³ is 6.24 meV/GPa. It's the crystal's change of volume at a fixed number of sites. An atom's listed neighbours are only its nearest, and may leave out bonds that are over about a tenth longer. A charged defect's values depend on where its electrons go, and have the Fermi level tied to the valence band's top unless they name the conduction band. Where a strain splits either edge, dipoles and slopes take its mean. The barrier is the saddle's energy over the lowest form's, which needn't lie beside it, and leaves out the defect's formation. The migration dipole is the saddle's less the mean over the lowest form's orientations, and a positive migration volume means that pressure raises the barrier. Under biaxial strain the crystal is a film on the named plane with a free face, and under uniaxial stress a bar along the named direction with free sides, both by linear elasticity. Slopes are for the printed orientation under each equivalent plane or direction. The series takes at each sign the one that lowers the energy most, as if the defect could turn, and does so for the form and the saddle separately, so it gives the easiest copy of this hop, which needn't be enough for long-range travel. The barrier's slopes hold only while a strain splits the lowest form's orientations by less than kT.", "notes": ["This charge needn't be the stable one at a given Fermi level.", "Without strain, one such path runs only along one line, or any equivalent one, and the search found none as low that spreads further.", "At a biaxial strain of -2% in r²SCAN, the saddle may have changed its form, as an atom moved 0.46 Å.", "At a biaxial strain of -1% in r²SCAN, the saddle may have changed its form, as an atom moved 0.41 Å and its energy is 20 meV lower than the stresses account for."], "host_crystal": {"space_group": "I4_1/amd", "a_b_c_Å": {"r²SCAN": [6.581, 6.581, 5.971], "HSE06": [6.591, 6.591, 5.958], "PBEsol": [6.582, 6.582, 5.965]}, "volume_per_atom_Å3": {"r²SCAN": 10.78, "HSE06": 10.78, "PBEsol": 10.77}, "bulk_modulus_GPa": {"r²SCAN": 235, "HSE06": 231, "PBEsol": 226}, "elastic_constants_in_r²SCAN_GPa": {"C11": 448, "C12": 69, "C13": 156, "C33": 501, "C44": 117, "C66": 53}, "band_gap_eV": {"r²SCAN": 5.99, "HSE06": 7.24, "PBEsol": 5.37}, "gap_under_pressure_meV_per_GPa": {"r²SCAN": 24.8, "HSE06": 24.6, "PBEsol": 22.8}}, "lowest_form": {"charge": -1, "net_spin_μB": 0, "structure_in_r²SCAN": {"point_group_within_0.1_Å": "1", "in_words": "One P has 1 O at 1.64 Å and 1 Si at 2.08 Å, and lies 0.43 Å from a site of O, which in the perfect crystal has 3 neighbours at a mean 2.00 Å. One O lies between the sites, with 1 P at 1.64 Å, 1 Si at 1.82 Å and 1 Hf at 2.32 Å. One O has 1 Si at 1.70 Å and 2 Hf at 2.21 to 2.23 Å, and lies 0.84 Å from a site of O, which in the perfect crystal has 3 neighbours at a mean 2.00 Å. The host's other largest moves are Si by 0.42 Å, O by 0.41 Å and Hf by 0.34 Å.", "nearest_atoms_Å": ["P -1.77 0.06 0.33", "O -0.16 0.04 0.02", "O 1.93 -0.10 -0.35", "Si 1.08 -1.06 0.77", "Si -2.20 -1.60 -0.84", "Hf 1.07 1.91 -0.61", "Hf 1.17 -1.24 -2.11", "Hf -2.25 2.38 0.93", "O -0.98 -1.60 -1.91"]}, "Bader_charges_and_volumes_in_r²SCAN": "P -0.36 e and 17.2 Å³; O -1.55 e and 10.7 Å³; O -1.46 e and 11.0 Å³; the perfect host's Hf +2.81 e and 9.4 Å³; the perfect host's O -1.53 e and 13.1 Å³; the perfect host's Si +3.32 e and 2.8 Å³", "elastic_dipole_eV": {"r²SCAN": [10.4, 31.5, 27.0, 6.8, -0.6, -1.1], "HSE06": [10.1, 31.2, 27.1, 6.9, -0.7, -1.2], "PBEsol": [9.0, 28.5, 23.9, 6.4, 0.0, -0.8]}, "relaxation_volume_Å3": {"r²SCAN": 15.2, "HSE06": 15.3, "PBEsol": 14.1}, "relaxation_volume_with_the_Fermi_level_at_the_conduction_band_Å3": {"r²SCAN": 11.3, "HSE06": 11.3, "PBEsol": 10.4}}, "saddle": {"charge": -1, "net_spin_μB": 0, "structure_in_r²SCAN": {"point_group_within_0.1_Å": "1", "in_words": "One P lies between the sites, with 1 O at 1.79 Å, 1 Si at 2.08 Å and 1 Hf at 2.37 Å. One O has 1 P at 1.79 Å, 1 Si at 1.84 Å and 1 Hf at 2.13 Å, and lies 0.77 Å from a site of O, which in the perfect crystal has 3 neighbours at a mean 2.00 Å. The host's other largest moves are O by 0.52 Å and O by 0.51 Å.", "nearest_atoms_Å": ["O -0.73 -0.37 -0.36", "P 0.73 0.37 0.36", "Si -0.01 -1.49 0.91", "Hf -0.09 -1.30 -2.17", "Hf -0.12 2.27 -0.77", "O 1.37 2.47 1.41", "O 1.17 -1.74 2.07"]}, "Bader_charges_and_volumes_in_r²SCAN": "P -0.57 e and 17.2 Å³; O -1.42 e and 10.9 Å³", "elastic_dipole_eV": {"r²SCAN": [16.4, 28.0, 19.3, -6.7, 2.9, 3.1], "HSE06": [15.5, 30.0, 19.4, -6.6, 2.8, 2.9], "PBEsol": [15.3, 21.6, 17.6, -6.8, 3.0, 3.0]}, "relaxation_volume_Å3": {"r²SCAN": 14.7, "HSE06": 15.3, "PBEsol": 12.9}, "relaxation_volume_with_the_Fermi_level_at_the_conduction_band_Å3": {"r²SCAN": 10.7, "HSE06": 11.3, "PBEsol": 9.2}}, "hop": {"largest_moves_between_its_ends": "P by (-0.1, -0.9, -1.1) Å", "barrier_eV": {"r²SCAN": 0.98, "HSE06": 1.02, "PBEsol": 0.85}, "migration_dipole_eV": {"r²SCAN": [-4.5, 7.0, -7.7, -6.7, 2.9, 3.1], "HSE06": [-5.1, 9.3, -7.6, -6.6, 2.8, 2.9], "PBEsol": [-3.4, 2.9, -6.3, -6.8, 3.0, 3.0]}, "migration_volume_Å3": {"r²SCAN": -0.5, "HSE06": 0.0, "PBEsol": -1.2}, "slopes_of_the_barrier": {"meV_per_%_of_biaxial_strain": {"(0 0 1)": {"r²SCAN": -73, "HSE06": -89, "PBEsol": -33}}, "meV_per_%_of_strain_under_uniaxial_stress": {"[1 0 0]": {"r²SCAN": 26, "HSE06": 33, "PBEsol": 18}, "[0 1 0]": {"r²SCAN": -95, "HSE06": -118, "PBEsol": -49}}}, "classical_rates_with_an_assumed_prefactor_of_1e13_per_s": {"at_400_°C": {"log10_of_hops_per_s": {"r²SCAN": 5.7, "HSE06": 5.3, "PBEsol": 6.6}, "factor_at_1_GPa_of_pressure": {"r²SCAN": 1.1, "HSE06": 1.0, "PBEsol": 1.1}, "range_of_the_methods_in_decades": 1.3}}}, "agreement_of_the_methods": "Each of the defect's volumes and slopes has 3 methods. Of the 8 that aren't close to zero, they differ on the sign of 1 (the migration volume), and their range is a median 33% of the largest size.", "series_in_r²SCAN": {"hydrostatic_pressure": {"volume_change_%": [-1.5, 0.0, 1.5], "pressure_GPa": [3.67, 0.0, -3.39], "lowest_form": {"mean_distance_from_P_to_its_1_nearest_O_Å": [1.638, 1.64, 1.642]}, "saddle": {"mean_distance_from_P_to_its_1_nearest_O_Å": [1.797, 1.788, 1.786]}, "barrier_eV": [0.953, 0.981, 0.987]}, "biaxial_strain_on_(0 0 1)": {"strain_%": [-2.0, -1.0, 0.0, 1.0, 2.0], "stress_GPa": [-9.27, -4.41, 0.0, 3.98, 7.53], "volume_change_per_unit_strain": 1.38, "lowest_form": {"mean_distance_from_P_to_its_1_nearest_O_Å": [1.638, 1.639, 1.64, 1.642, 1.643]}, "saddle": {"mean_distance_from_P_to_its_1_nearest_O_Å": [1.808, 1.808, 1.788, 1.786, 1.789]}, "barrier_eV": [0.882, 0.963, 0.981, 0.897, 0.805]}, "uniaxial_stress_along_[1 0 0]_unless_another_is_named": {"strain_%": [-1.0, 0.0, 1.0], "stress_GPa": [-4.13, 0.0, 3.83], "volume_change_per_unit_strain": 0.65, "lowest_form": {"direction": ["[1 0 0]", null, "[0 1 0]"], "mean_distance_from_P_to_its_1_nearest_O_Å": [1.643, 1.64, 1.644]}, "saddle": {"direction": ["[1 0 0]", null, "[0 1 0]"], "mean_distance_from_P_to_its_1_nearest_O_Å": [1.777, 1.788, 1.776]}, "barrier_eV": [1.064, 0.981, 0.975]}}, "run_times": ["r²SCAN relaxation and search for lower states of the perfect supercell, in the DFT code (180 atoms): 201 s on 16 vCPUs (AMD EPYC).", "r²SCAN relaxation and search for lower states, in the DFT code (181 atoms): 262 s on 16 vCPUs (AMD EPYC).", "r²SCAN relaxations and searches for lower states under strain of the perfect supercell, in the DFT code, 4 runs (180 atoms): 239 to 641 s each on 16 vCPUs (AMD EPYC).", "r²SCAN relaxations and searches for lower states under strain, in the DFT code (181 atoms): 1,664 s on 16 vCPUs (AMD EPYC).", "r²SCAN saddle search and search for lower states, in the DFT code (181 atoms): 1,082 s on 16 vCPUs (AMD EPYC).", "r²SCAN saddle searches and searches for lower states under strain, in the DFT code (181 atoms): 5,936 s on 16 vCPUs (Intel Xeon).", "HSE06 relaxation and search for lower states of the perfect supercell, in the DFT code (180 atoms): 38 s on one H200.", "HSE06 relaxation and search for lower states, in the DFT code (181 atoms): 45 s on one H200.", "HSE06 saddle search and search for lower states, in the DFT code (181 atoms): 51 s on one H200.", "PBEsol relaxation and search for lower states of the perfect supercell, in the DFT code (180 atoms): 111 s on 8 vCPUs (AMD EPYC).", "PBEsol relaxation and search for lower states, in the DFT code (181 atoms): 279 s on 8 vCPUs (AMD EPYC).", "PBEsol saddle search and search for lower states, in the DFT code (181 atoms): 1,120 s on 8 vCPUs (AMD EPYC)."]}